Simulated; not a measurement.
{"formula": "BiNbO4", "space_group": "Pnna", "property": "the electronic and static permittivities, Born charges and optical vibrations at Γ", "method": {"name": "the dielectric response, starting from the crystal as relaxed in r²SCAN+D4", "program": "our DFT code", "run_in": "r²SCAN+D4", "as_run": ["Our DFT code calculated the response to a field by perturbation theory in r²SCAN, and the vibrations at Γ from displacements in r²SCAN+D4, for the relaxed crystal."], "by_quantity": ["birefringence: r²SCAN, of the electrons alone, at long wavelengths; in size", "electronic permittivity: r²SCAN", "refractive index: r²SCAN, of the electrons alone, at long wavelengths"], "in_general": "Perturbation theory gives the electronic permittivity and, except in most magnets, the Born charges. Where it can't take the ground state's functional, another stands in. Harmonic vibrations give the ions' part. Against measurements, r²SCAN's electronic permittivity was typically 5% off (HSE06's 2%), at worst 31% high or 66% low, and the top frequency 3%. Across 120 crystals, r²SCAN's static permittivity was typically 4% off below 20, and 21% above. Our DFT code gives the electrons' response and force constants. A repeat uses VASP. Our own scripts take slopes where runs give only forces or Berry phases, impose symmetry and sum rules, find the modes, and apply Gonze and Lee's formulas."}, "notes": ["Our DFT code calculated the response to a field by perturbation theory in r²SCAN, and the vibrations at Γ from displacements in r²SCAN+D4, for the relaxed crystal."], "caution": "Some of these results are doubtful; see the notes after them.", "values": {"electronic_permittivity": "5.59 (in r²SCAN)", "static_permittivity": null, "refractive_index": "2.365 (in r²SCAN)", "birefringence": "0.086 (in r²SCAN)", "lowest_optical_vibration_at_Γ_in_cm⁻¹": 9, "highest_vibration_at_Γ_without_the_longitudinal_shift_in_cm⁻¹": 886, "highest_vibration_at_Γ_with_the_longitudinal_shift_in_cm⁻¹": 886}, "structure": {"cell": {"a": 5.688, "b": 11.685, "c": 4.998}, "sites": [["Bi", "4c", 0.25, 0, 0.2209], ["Nb", "4d", 0.6525, 0.25, 0.25], ["O", "8e", 0.083, 0.0986, 0.915], ["O", "8e", 0.1404, 0.6934, 0.0041]], "relaxed_in": "r²SCAN+D4", "starting_structure": "a measured one from the Crystallography Open Database"}, "notes_on_the_results": {"notes": ["Electronic permittivity ε∞, with the ions held: 5.42 along a, 5.83 along b and 5.53 along c, with a mean of 5.59. Well below the gap and above the vibrations, the mean gives a refractive index of 2.365, and the birefringence is 0.086.", "Born charges in e, as means over directions: Bi +4.50 (principal values +3.98, +4.23 and +5.28), Nb +7.25, O1 −2.90 (principal values −4.79, −2.87 and −1.04), O2 −2.97 (principal values −5.48, −2.18 and −1.26).", "The static permittivity is too unsure to count as a result. A polar vibration, at 9 cm⁻¹, is too near zero to tell whether the crystal would distort, since for such a vibration a real frequency under 22 cm⁻¹ can't be told from an imaginary one. As calculated, the static permittivity would be 22.7 along a, 498 along b and 29.3 along c, with a mean of 183. The polar vibrations' mean frequency, weighted by what each adds and taken over inverse squares, is only roughly 10 cm⁻¹.", "Optical vibrations at Γ, without the longitudinal shift, run from 9 to 886 cm⁻¹, and number 69. The lowest one's kinetic energy is 61% Bi and 38% O, and the highest one's 97% O. With the field that a long polar wave brings, the polar vibrations reach 792 cm⁻¹ at most, so the highest frequency is still the 886 of one that isn't polar."], "on_the_method": {"caveats": ["The static permittivity is too unsure to count as a result. A polar vibration, at 9 cm⁻¹, is too near zero to tell whether the crystal would distort, since for such a vibration a real frequency under 22 cm⁻¹ can't be told from an imaginary one."]}}, "run_times": {"this_calculation": ["Our DFT code, r²SCAN+D4 finite-difference Γ-point phonons with their ground state (24 atoms, 24 k-points): 2.5 min on 16 vCPUs (Intel Xeon).", "Our DFT code, r²SCAN DFPT permittivity and Born charges with their ground state (24 atoms, 24 k-points, 24-point k-mesh for the density and further k-points of its own for the field's response): 66 s on 16 vCPUs (Intel Xeon).", "Together these used 58 vCPU-minutes."]}}